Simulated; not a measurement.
{"formula": "Mg2Ni3O8", "space_group": "C2/m", "property": "band gap under pressure", "method": {"name": "r²SCAN+U (U = 2.4 eV on Ni), from cells of slightly less and more volume with the shape and atoms relaxed, at 0 K", "program": "dft", "known_error": "In our tests of r²SCAN on nine mostly stiff crystals without moments, the gap's dE/d ln V was on average 1.0 eV from the measured one and its dE/dP 7 meV per GPa, though a soft crystal's error per GPa can be many times that."}, "notes": ["The remaining notes are on the crystal's structure and ground state.", "In a compound of low-spin Fe, Co or Ni without moments, the gap in r²SCAN+U can be too wide as well as too narrow."], "caution": "Some of these results are doubtful; see the notes after them.", "values": {"gap_slope_with_pressure_meV_per_GPa": 0.4, "gap_slope_with_log_volume_eV": -0.06, "least_direct_gap_slope_with_log_volume_eV": -0.05, "hydrostatic_bulk_modulus_GPa": 156}, "structure": {"cell": {"a": 9.949, "b": 5.584, "c": 4.742, "beta": 108.07}, "sites": [["Mg", "4i", 0.2804, 0, 0.8562], ["Ni", "2a", 0, 0, 0], ["Ni", "4h", 0, 0.2544, 0.5], ["O", "4i", 0.103, 0, 0.402], ["O", "4i", 0.3918, 0, 0.564], ["O", "8j", 0.1122, 0.2263, 0.8911]], "relaxed_in": "r²SCAN+U (U = 2.4 eV on Ni)", "starting_structure": "a calculated one from the Alexandria database"}, "ground_state": {"method": "r²SCAN+U", "program": "dft", "energy_above_hull_meV_per_atom": 74, "band_gap_eV": 1.39, "magnetic_order": "none"}, "notes_on_the_results": {"notes": ["With 2% less and more volume (steps of 0.02 in ln V), and the shape and atoms relaxed, the pressure changes by +3.32 and −2.92 GPa, which is a bulk modulus of 156 GPa. Each 1% of volume changes a by 0.22%, b by 0.28% and c by 0.32%, and the angles too.", "The r²SCAN+U gap changes by +2 meV when squeezed and by −1 meV when stretched, so dE/d ln V is −0.06 eV and dE/dP is 0.4 meV per GPa.", "The least direct gap changes by +1 meV when squeezed and by 0 meV when stretched, so its dE/d ln V is −0.05 eV and its dE/dP is 0.3 meV per GPa.", "A slope of under 1 eV in the volume is within the method's error, so even its sign is unsure.", "The remaining notes are on the crystal's structure and ground state.", "Learned potentials relaxed some other structures of this formula and put them higher, and DFT didn't calculate them, so one may still be lower."]}, "run_times": {"this_property": ["r²SCAN+U relaxation in a fixed cell, 7 runs (13 atoms, 320 k-points): from 10 s (1 step) to 24 s (4 steps) on 16 vCPUs (AMD EPYC), summing to 2.1 min.", "r²SCAN+U single point with band energies, 3 runs (13 atoms, 320 k-points): from 10 s (bands at 67 k-points) to 11 s (bands at 80 k-points) on 16 vCPUs (AMD EPYC), summing to 32 s.", "Together these used 43 vCPU-minutes."]}}